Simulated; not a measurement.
{"formula": "CsCuHfS3", "space_group": "Cmcm", "property": "relaxed structure and formation energy", "method": {"name": "r²SCAN", "program": "dft", "known_error": "On compounds other than oxides and halides in our tests, it missed measured formation enthalpies by 0.06 eV per atom and volumes by 1.6% on average. Its competing phases and elements may have used any of our builds. Put on one zero, their energies agreed within 0.13 meV per atom in nine of ten, but about one magnetic run in fifty ended in another state."}, "notes": ["A learned potential took the relaxation's first steps, and DFT finished it. No distortion of lower symmetry was looked for, except any that an order of spins or orbitals brings, so the crystal may be unstable against one.", "The values with spin–orbit coupling rest on a further run, with no atom moved. All the others leave it out.", "The hull is built from a list of measured and predicted phases of these elements, in the same method. Most of those were relaxed by a learned potential and then loosely by DFT, which in a few left the potential's cell as it was.", "In our tests the cohesive energies of 22 transition metals missed by 0.4 eV per atom on average, and a compound carries its elements' errors in proportion.", "A label such as S1 counts that element's sites, in the structure's order.", "The formation energy is relative to bcc Cs, fcc Cu, hcp Hf and orthorhombic S₈.", "Our list of phases has no other structure of this formula, so none was compared.", "r²SCAN puts Cu's and Ag's filled d levels too high, so such a compound's gap is typically 0.6 to 1.1 eV too narrow, and can close."], "values": {"formation_energy_eV_per_atom": -1.488, "energy_above_hull_meV_per_atom": 0, "cohesive_energy_eV_per_atom": 4.79, "band_gap_eV": 1.0, "gap_is_direct": true, "least_direct_gap_eV": 1.0, "density_g_per_cm3": 5.48, "volume_Å3_per_atom": 23.81, "magnetic_order": "none", "formation_energy_with_spin_orbit_eV_per_atom": -1.486, "band_gap_with_spin_orbit_eV": 1.0, "least_direct_gap_with_spin_orbit_eV": 1.0, "dimensions_of_bonding": 3, "is_polar": false, "nearest_neighbours_Å": {"Cu–S": 2.28, "Hf–S": 2.58, "Cs–S": 3.48}, "neighbours": {"Cs": "8 S (2 at 3.48, 4 at 3.56 and 2 at 3.59 Å)", "Cu": "4 S (2 at 2.28 and 2 at 2.33 Å) and 4 Hf at 3.14 Å [CuS₄ tetrahedron, angles 107 to 119°]", "Hf": "6 S (4 at 2.58 and 2 at 2.59 Å) and 4 Cu at 3.14 Å [HfS₆ octahedron, angles 86 to 94°]", "S1": "2 Cu at 2.33 Å (108° apart), 2 Hf at 2.59 Å and 2 Cs at 3.48 Å", "S2": "1 Cu at 2.28 Å, 2 Hf at 2.58 Å and 3 Cs (2 at 3.56 and 1 at 3.59 Å)"}, "shortest_distances_of_other_pairs_Å": {"Cs–Cs": 3.76, "Cu–Cu": 3.76, "Hf–Hf": 3.76, "Cs–Cu": 3.93}, "lowest_mixture_of_other_formulas": [{"formula": "CsHf4S8", "space_group": "R-3m", "share_of_atoms": 0.413, "formation_energy_eV_per_atom": -1.852, "structure_is_from": "Alexandria"}, {"formula": "CsCu3S2", "space_group": "P-3m1", "share_of_atoms": 0.238, "formation_energy_eV_per_atom": -0.623, "structure_is_from": "the Materials Project"}, {"formula": "Cs2HfS3", "space_group": "Cmcm", "share_of_atoms": 0.238, "formation_energy_eV_per_atom": -1.77, "structure_is_by_analogy": true}, {"formula": "CsCu3S3", "space_group": "Pm-3n", "share_of_atoms": 0.111, "formation_energy_eV_per_atom": -0.606, "structure_is_from": "Alexandria"}], "energy_above_that_mixture_meV_per_atom": -87}, "measured": ["Measured: band gap 1.7 eV (powder, diffuse reflectance)."], "structure": {"cell": {"a": 3.758, "b": 15.514, "c": 9.802}, "sites": [["Cs", "4c", 0, 0.2577, 0.25], ["Cu", "4c", 0, 0.535, 0.25], ["Hf", "4a", 0, 0, 0], ["S", "4c", 0, 0.9466, 0.25], ["S", "8f", 0, 0.3907, 0.5496]], "relaxed_in": "r²SCAN", "before_relaxation": {"source": "a calculated one, made by putting other elements into a structure from the Materials Project or the Crystallography Open Database and relaxing it with the learned potential PET-OMat", "space_group": "Cmcm", "cell": {"a": 3.773, "b": 15.637, "c": 9.791}, "sites": [["Cs", "4c", 0, 0.2569, 0.25], ["Cu", "4c", 0, 0.5331, 0.25], ["Hf", "4a", 0, 0, 0], ["S", "4c", 0, 0.9453, 0.25], ["S", "8f", 0, 0.3914, 0.5493]]}}, "notes_on_the_results": {"notes": ["Through its 4 S, Cu shares edges with 4 Hf, and corners with 2 Cu (Cu–S–Cu 108°). Through its 6 S, Hf shares edges with 4 Cu and 2 Hf, and corners with 2 Hf (Hf–S–Hf 143°). That count leaves out Cs.", "The relaxed crystal is itself among the listed phases, one from OQMD.", "No moments survive from a start with parallel spins.", "The band gap is direct, at Γ."]}, "run_times": {"relaxation_and_ground_state": ["The learned potential PET-MAD, first guess at the structure, which DFT may not use (12 atoms): 11 s on 4 vCPUs (Intel Xeon).", "r²SCAN single point, 4 runs (12 atoms): from 5 s (40 k-points) to 26 s (144 k-points) on 4 vCPUs, summing to 69 s.", "r²SCAN relaxation (12 atoms, 48 k-points, 5 steps): 20 s on 4 vCPUs (Intel Xeon).", "r²SCAN relaxation (12 atoms, 81 k-points, 3 steps): 9 s on 16 vCPUs (AMD EPYC).", "r²SCAN single point with band energies (12 atoms, 80 k-points, bands at 118 k-points): 24 s on 16 vCPUs (Intel Xeon).", "r²SCAN single point with band energies (12 atoms, 80 k-points, bands at 16 k-points): 15 s on 4 vCPUs (Intel Xeon).", "r²SCAN+SOC single point with band energies (12 atoms, 40 k-points, bands at 10 k-points): 13 s on 16 vCPUs (AMD EPYC).", "Together these used 20 vCPU-minutes."]}}